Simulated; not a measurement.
{"formula": "Sc4RhPt2", "space_group": "R-3m", "property": "Bader charges", "method": {"name": "r²SCAN, with Bader's analysis of the density", "program": "our DFT code", "known_error": "In our tests on over 100 crystals, our DFT code's and VASP's mean charges of an element differed by 0.01 e in the median, and by about 0.3 e at most, in perchlorates, where our DFT code's match a calculation with all the electrons."}, "notes": ["A Bader charge is not an oxidation state: in a salt it's usually smaller, and in an alloy it also counts how the atoms share the space.", "Our own script averages the atoms' charges, and gives any maximum of the density on a bond between two like atoms of a non-metal or metalloid to those atoms.", "Electrons between the atoms, as in an electride, count as an atom's unless the density has a maximum there.", "The values leave out spin–orbit coupling."], "values": {"mean_charges_e": {"Sc": 1.59, "Rh": -1.42, "Pt": -2.47}, "mean_basin_volumes_Å3": {"Sc": 11.2, "Rh": 22.5, "Pt": 33.4}}, "structure": {"cell": {"a": 4.563, "c": 22.341}, "sites": [["Sc", "6c", 0, 0, 0.1261], ["Sc", "6c", 0, 0, 0.3766], ["Rh", "3a", 0, 0, 0], ["Pt", "6c", 0, 0, 0.2508]], "relaxed_in": "r²SCAN", "starting_structure": "a calculated one from the Alexandria database"}, "ground_state": {"method": "r²SCAN", "program": "our DFT code", "energy_above_hull_meV_per_atom": 0, "magnetic_order": "none"}, "run_times": {"this_property": ["Our DFT code, r²SCAN single point with Bader charges (7 atoms, 864 k-points): 18 s on 4 vCPUs (AMD EPYC)."]}}